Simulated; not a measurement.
{"formula": "Bi(TeO3)F", "space_group": "P2_1/m", "property": "refractive index and optical absorption", "method": {"name": "r²SCAN by independent particles, moved to HSE06's gap, without excitons, local fields, phonons or spin–orbit coupling", "program": "dft", "known_error": "In our tests on 54 crystals with direct gaps over 1.2 eV, it missed the refractive index measured below the gap by 3% on average, while Abbe numbers were about a quarter too high, and absorption near the edge was often only half the measured."}, "notes": ["Local fields, which are strong in a molecule or a molecular ion, would lower the index most along its bonds, and can halve the birefringence. If p, d or f levels of Bi and Te form a band edge, spin–orbit coupling mixes them, which can brighten a weak or forbidden transition, though not one that parity forbids, and can shrink the spread between polarisations.", "The onsets share the error of HSE06's gap. In our tests on 56 compounds of Tl, Pb or Bi, HSE06 without spin–orbit coupling missed the measured gap by 0.5 eV on average, and was usually too wide.", "Coordinates of k are in the reciprocal axes of the conventional cell.", "The remaining notes are on the crystal's structure and ground state.", "With spin–orbit coupling a gap in r²SCAN is usually too narrow, so it needn't be nearer the real one than the gap without."], "caution": "Some of these results are doubtful; see the notes after them.", "structure": {"cell": {"a": 4.567, "b": 7.241, "c": 6.779, "beta": 87.87}, "sites": [["Bi", "2e", 0.1035, 0.25, 0.1387], ["Te", "2e", 0.7941, 0.25, 0.6446], ["O", "2e", 0.114, 0.25, 0.4638], ["O", "4f", 0.0766, 0.5668, 0.1848], ["F", "2e", 0.6337, 0.25, 0.1998]], "relaxed_in": "r²SCAN", "starting_structure": "a calculated one, made by putting other elements into a structure from the Materials Project or the Crystallography Open Database and relaxing it with the learned potential PET-OMat"}, "values": {"refractive_index_at_long_wavelengths": 1.92, "electronic_permittivity": 3.69, "refractive_index_at_589_nm": 1.97, "refractive_index_at_589_nm_by_polarisation": {"along a": 1.85, "perpendicular to the ab plane": 2.02, "along b": 2.04}, "birefringence_at_long_wavelengths": 0.169, "birefringence_at_589_nm": 0.19, "abbe_number": 26, "onset_of_direct_absorption_at_1_per_μm_eV": 4.8, "onset_above_band_gap_eV": 0.38, "onset_of_direct_absorption_at_10_per_μm_eV": 5.04, "direct_absorption_at_589_nm_per_μm": 0, "efficiency_of_an_ideal_solar_cell_0.5_μm_thick_by_direct_absorption_percent": 0.0}, "ground_state": {"method": "r²SCAN", "program": "dft", "energy_above_hull_meV_per_atom": 35, "magnetic_order": "none"}, "notes_on_the_results": {"notes": ["Every transition is moved up by 0.87 eV, which makes the least direct gap 4.59 eV, as in HSE06. The band gap in HSE06 is 4.43 eV, and without phonons nothing is absorbed between the two.", "The transition across r²SCAN's least direct gap, at the zone-boundary point k = (0.5, 0, 0.5), is weak: its Kane energy 2|p|²/m is 0.42 eV, as a mean over polarisations. The first transition at that point whose mean Kane energy is 1 eV or more lies 0.89 eV higher.", "Some polarisation reaches 1 per μm at 4.61 eV, and at 4.92 eV all of them do, a spread of 0.31 eV. The first polarisation lies along b and the last at 28° from a, 90° apart. In between, the strongest absorption falls back to 2.0 per μm, at 4.82 eV.", "Up to 12 eV, the mean ε₂, smoothed by 0.1 eV, has a peak of 5.5 at 6.8 eV.", "Spin–orbit coupling, which is left out, narrows the least direct gap by 0.44 eV, and may move the onsets by as much.", "The remaining notes are on the crystal's structure and ground state.", "The crystal lies 35 meV per atom above another structure of this formula, one built by analogy with a form of BiSeO₃F, in space group Pca2_1.", "Without spin–orbit coupling, a wide gap in r²SCAN of an oxide of Bi is typically within about 10% of the measured edge of absorption."]}, "run_times": {"this_property": ["HSE06 single point with band energies (12 atoms, 24 k-points, bands at 6 k-points): 11 s on 16 vCPUs (AMD EPYC).", "r²SCAN single point with independent-particle optics (12 atoms, 72 k-points, 101 bands, k·p interpolation between the k-points): 45 s on 4 vCPUs (AMD EPYC).", "r²SCAN single point with independent-particle optics (12 atoms, 72 k-points, 1 k-point for the optics, 24 empty bands): 17 s on 4 vCPUs (AMD EPYC).", "Together these used 7.1 vCPU-minutes."]}}